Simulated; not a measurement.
{"formula": "Y11Pd4Zn9", "space_group": "Cmmm", "property": "orbital make-up of the electronic states", "method": {"name": "r²SCAN, with Löwdin's projections of the states", "program": "our DFT code", "known_error": "In our tests on 61 crystals, our DFT code and VASP agreed within 0.05 eV on a centre and 1 point on a share nine times in ten, but another choice of orbitals often changes a share by 10 to 60% of itself, and typically moves a centre by 0.1 eV, or by 0.3 for an early metal's d and 0.7 for a metal's p."}, "notes": ["Our DFT code projects the states on free atoms' orbitals, made orthogonal by Löwdin's method, and our own script averages over energy, so counts and shares are approximate.", "A shell's centre is the mean energy of the middle 80% of its filled states, over all its element's atoms, and its marks are the means around their 10% and 90% points. Its count includes its share of the bonds, so a formally empty shell has one too.", "In our tests against measurement (in arXiv:1505.05245 and arXiv:2007.11150), r²SCAN put the d states of Zn and Cd 1.6 to 3.2 eV too high.", "Energies are from the Fermi level, and states are counted down to −12 eV, or −17 for Y 4d and Zn 3d. A shell may have gaps between its marks, so its centre is a mean and needn't be a level. Weight in a distant band can pull a mark far out, and the centre too.", "Densities of states are of both spins, and are converged to about 5%, except beside narrow peaks and in dips. Those at the Fermi level are averaged over about 0.1 eV, so beside a steep edge they take in its tail.", "The rest of the states lies in shells that aren't named, such as most elements' outer s, or in no orbital, as between the atoms. Most metals' empty p shells aren't projected on, so their neighbours' counts and shares take in part of that weight.", "The d shell of Y is wide enough to take in part of the neighbours' states, so its weight in the filled states and at the Fermi level can be too high."], "structure": {"cell": {"a": 13.925, "b": 20.834, "c": 3.627}, "sites": [["Y", "2a", 0, 0, 0], ["Y", "4g", 0.2739, 0, 0], ["Y", "4i", 0, 0.1699, 0], ["Y", "4i", 0, 0.3611, 0], ["Y", "8p", 0.2423, 0.1706, 0], ["Pd", "8q", 0.147, 0.4064, 0.5], ["Zn", "2c", 0.5, 0, 0.5], ["Zn", "8q", 0.1068, 0.2627, 0.5], ["Zn", "8q", 0.1323, 0.0779, 0.5]], "relaxed_in": "r²SCAN", "starting_structure": "a guess, made by putting other elements into a known structure and scaling its cell"}, "values": {"filled_shells": {"Y 4d": {"electrons_per_atom": 2.4, "centre_eV": -1.94, "lower_mark_eV": -4.7, "upper_mark_eV": -0.3}, "Pd 4d": {"electrons_per_atom": 9.3, "centre_eV": -3.67, "lower_mark_eV": -4.4, "upper_mark_eV": -2.9}, "Zn 3d": {"electrons_per_atom": 9.9, "centre_eV": -7.19, "lower_mark_eV": -7.3, "upper_mark_eV": -7.1}}, "states_at_the_fermi_level_per_eV_per_atom": 0.7, "mean_states_per_eV_per_atom_in_ranges_from_the_fermi_level": {"−1.5 to 0 eV": 0.59, "−0.3 to 0 eV": 0.58, "0 to 0.3 eV": 0.77, "0 to 1.5 eV": 0.62}, "shares_at_the_fermi_level_percent": {"Y 4d": 65, "Pd 4d": 3, "Zn 3d": 1, "the rest": 31}, "states_at_the_fermi_level_per_eV_per_atom_of_its_element": {"Y 4d": 1.0, "Pd 4d": 0.11, "Zn 3d": 0.013}}, "ground_state": {"method": "r²SCAN", "program": "our DFT code", "energy_above_hull_meV_per_atom": 36, "magnetic_order": "none"}, "notes_on_the_results": {"notes": ["Within 1.5 eV of the Fermi level the density of states, per eV and atom and averaged over about 0.1 eV, is highest (0.81) at the upper end of that range. Within 1.5 eV of the Fermi level it is lowest (0.48) at +1.05 eV."]}, "run_times": {"this_property": ["Our DFT code, r²SCAN single point with density of states (24 atoms, 90 k-points, 648-point k-mesh for the density of states): 3.3 min on 16 vCPUs (Intel Xeon)."]}}